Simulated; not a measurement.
{"formula": "K3LuP2", "space_group": "Ibam", "property": "spin–orbit splittings at the band edges", "method": {"name": "r²SCAN with spin–orbit coupling", "program": "dft", "known_error": "In our tests on 11 semiconductors with no atom heavier than tellurium, r²SCAN's split-off energies were typically 5% under the measured ones (in Carrier and Wei, arXiv:cond-mat/0403409), while its gaps are usually too narrow, and its spin splittings have had only one test against measurement (Sakano et al., arXiv:1205.3005)."}, "notes": ["The bands, and so the gap, were made self-consistent with spin–orbit coupling, with no atom moved.", "The crystal has an inversion, which with time reversal keeps every level twofold, so no band's spins are split.", "The remaining notes are on the crystal's structure and ground state.", "The gap in r²SCAN+rVV10 is typically 20 to 30% too narrow, by our tests."], "structure": {"cell": {"a": 7.707, "b": 14.778, "c": 6.886}, "sites": [["K", "4a", 0, 0, 0.25], ["K", "8j", 0.2102, 0.3088, 0], ["Lu", "4b", 0.5, 0, 0.25], ["P", "8j", 0.1907, 0.5972, 0]], "relaxed_in": "r²SCAN+rVV10", "starting_structure": "a calculated one from the Open Quantum Materials Database"}, "values": {"r²SCAN_gap_without_the_coupling_eV": 1.54, "r²SCAN_gap_with_the_coupling_eV": 1.53, "valence_top_at": "Γ", "conduction_bottom_at": "Γ", "valence_spin_splitting_meV": 0, "valence_spin_splitting_coefficient_α_eV_Å": 0, "conduction_spin_splitting_meV": 0, "conduction_spin_splitting_coefficient_α_eV_Å": 0}, "ground_state": {"method": "r²SCAN+rVV10", "program": "dft", "energy_above_hull_meV_per_atom": 21, "magnetic_order": "none"}, "notes_on_the_results": {"notes": ["Without the coupling, neither edge is a threefold level that lies clear of the other bands, so no split-off energy is given."]}, "run_times": {"this_property": ["r²SCAN single point, 2 runs (12 atoms): 16 s (32 k-points) and 24 s (96 k-points) on 4 vCPUs (Intel Xeon).", "r²SCAN single point with band energies, 2 runs (12 atoms, 32 k-points): 9 s (bands at 4 k-points) and 21 s (bands at 30 k-points) on 4 vCPUs (Intel Xeon).", "r²SCAN+SOC single point with band energies (12 atoms, 32 k-points, with a search for the band edges over many further k-points): 16 s on 16 vCPUs (Intel Xeon).", "Together these used 8.9 vCPU-minutes."]}}